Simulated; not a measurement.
{"formula": "Ce3Al", "space_group": "P6_3/mmc", "property": "relaxed structure and ground state", "method": {"name": "rev-vdW-DF2", "program": "VASP 6.6.1", "in_general": "The crystal is relaxed with density functional theory in VASP, a plane-wave PAW code, using rev-vdW-DF2, a nonlocal van der Waals functional, with spin. DFT starts from a learned potential's guess (PET-MAD or PET-OMat) where that lies near the starting structure, and from the starting structure too where the guess goes far. A few collinear magnetic orders are tried wherever a moment survives, and the relaxation keeps the starting symmetry unless such an order lowers it. All this is at 0 K, for perfectly ordered crystals, without zero-point energy, spin–orbit coupling or a Hubbard U. VASP gives the energies, forces and stresses, and our own optimiser moves the atoms and the cell, with the stress corrected for the finite cutoff.", "caveats": ["A partly filled f shell can have several states, which VASP didn't search, so this one may not be the lowest. We haven't tested this functional against measurements on such crystals."]}, "notes": ["Ce's 4f electrons are in the valence. Functionals often place such levels poorly, and we haven't tested rev-vdW-DF2 on them.", "A partly filled f shell can have several states, which VASP didn't search, so this one may not be the lowest. We haven't tested this functional against measurements on such crystals."], "caution": "Some of these results are doubtful; see the notes after them.", "values": {"volume_Å3_per_atom": 25.11, "density_g_per_cm3": 7.4, "formation_energy_eV_per_atom": -0.138, "band_gap_eV": 0.0, "magnetic_order": "ferromagnetic", "net_spin_moment_μB_per_formula_unit": 1.77, "largest_atomic_spin_moment_μB": 0.5}, "structure": {"cell": {"a": 6.686, "c": 5.188}, "sites": [["Ce", "6h", 0.8195, 0.639, 0.25], ["Al", "2c", "1/3", "2/3", 0.25]], "relaxed_in": "rev-vdW-DF2", "starting_structure": "a measured one from the Crystallography Open Database", "before_relaxation": {"space_group": "P6_3/mmc", "cell": {"a": 7.043, "c": 5.451}, "sites": [["Ce", "6h", 0.8238, 0.6476, 0.25], ["Al", "2c", "1/3", "2/3", 0.25]]}}, "measured": ["Measured at an unlisted temperature: a = 7.043 Å and c = 5.451 Å (Havinga, Journal of the Less-Common Metals 41, 241, 1975; COD 1540060). The relaxed volume is 14.2% smaller. In the measured cell, the relaxed fractional coordinates put every atom within 0.06 Å of its measured place."], "notes_on_the_results": {"notes": ["Relaxed Ce₃Al: space group P6_3/mmc, 8 atoms in the primitive cell, 25.11 Å³ per atom, 7.40 g/cm³", "Neighbours: Ce has 8 Ce (2 at 3.06, 4 at 3.33 and 2 at 3.62 Å) and 4 Al (2 at 3.14 and 2 at 3.35 Å) [anticuboctahedron]. Al has 12 Ce (6 at 3.14 and 6 at 3.35 Å) [anticuboctahedron].", "DFT ends in this structure both from the starting structure and from a learned potential's guess.", "Formation energy: −0.138 eV per atom, from fcc Ce (space group Fm-3m) and fcc Al (space group Fm-3m).", "Magnetism: undecided, since the lowest states are too close to rank with confidence. One has opposed spins and no net moment, and the results here are for another, which is ferromagnetic, with a net moment of 1.77 μB per formula unit (μ₀M = 0.206 T). The moments within atomic spheres, whose radii are about 0.4 of each atom's shortest bond and so grow with it, are Ce 0.50 μB. DFT often gives a metal weak moments that the real one lacks, so these may not be real.", "This is the lowest state found from 14 collinear starts. On the structure relaxed from parallel spins, rougher runs with fewer k-points give the states these energies in meV per Ce, by the share of Ce–Ce pairs that are opposed: parallel, 0; none at 3.06 Å, half at 3.33 Å and half at 4.53 Å (0.3 μB on Ce), +2.4; no moments, +3.6; 2/3 at 3.06 Å, none at 3.33 Å and 2/3 at 4.53 Å (0.3 μB on Ce), +4.0. With the full k-points, and relaxed only where that promised a gain, the best other state lies 2.4 meV per Ce higher. The list leaves out further states, from +4.0 up.", "Band gap (rev-vdW-DF2): none, so it is a metal. The density of states at the Fermi level, averaged over about 0.1 eV, is 3.24 per eV per atom. Its spin polarisation is 39%, in favour of the majority spin."]}, "run_times": {"this_calculation": ["VASP, rev-vdW-DF2 single point, 29 runs (8 atoms): from 45 s (150 k-points, light settings) to 13 min (288 k-points, spin-polarised) on 16 vCPUs, summing to 1.7 h.", "VASP, rev-vdW-DF2 single point, 12 runs (16 atoms, spin-polarised): from 3.2 min (75 k-points, light settings) to 11 min (108 k-points, light settings) on 32 vCPUs, summing to 85 min.", "The learned potential PET-OMat, finite-difference Hessian to precondition DFT's relaxation, 9 runs: from 8 s to 15 s (both of those: 8 atoms) on 4 vCPUs (AMD EPYC), summing to 96 s.", "VASP, rev-vdW-DF2 relaxation, 8 runs (8 atoms): from 3.0 min to 22 min (both of those: 150 k-points, 4 steps) on 16 vCPUs, summing to 80 min.", "VASP, rev-vdW-DF2 relaxation (16 atoms, 144 k-points, spin-polarised, 5 steps): 24 min on 32 vCPUs (Intel Xeon).", "VASP, rev-vdW-DF2 single point with band energies (8 atoms, 288 k-points, bands at 68 k-points, spin-polarised): 4.3 min on 16 vCPUs (Intel Xeon).", "Together these used 108 vCPU-hours."]}}